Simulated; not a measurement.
{"formula": "Zn4P6ON12", "space_group": "I-43m", "property": "dielectric response", "method": {"name": "r²SCAN perturbation theory, at 0 K", "program": "dft", "known_error": "In our tests against measurements, in r²SCAN, electronic permittivities of main-group and closed-shell compounds were typically 4% too high (65 crystals), and static ones under 20 were 4% off (85, mostly measured at room temperature)."}, "notes": ["The indices and the reflectance, at normal incidence, hold well below the gap and above the vibrations, and the polarisability is by Clausius and Mossotti's relation.", "Tensors have x along a and y in the plane of a and b, and a Born tensor is that of the atom at its site's listed position, with a row for each direction of the field.", "The listed frequencies are harmonic, at Γ and transverse, with each degenerate set given once. Stability away from Γ wasn't calculated.", "The static permittivity is for a cell that keeps its shape, so it leaves out any part from a piezoelectric strain.", "The remaining notes are on the crystal's structure and ground state.", "The gap in r²SCAN is typically 20 to 30% too narrow, by our tests."], "values": {"static_permittivity": 8.58, "electronic_permittivity": 4.15, "ionic_permittivity": 4.43, "refractive_index": 2.04, "principal_refractive_indices": [2.036, 2.036, 2.036], "birefringence": 0.0, "reflectance_below_the_gap": 0.116, "electronic_polarisability_Å3_per_formula_unit": 31.6, "static_permittivity_tensor": [[8.58, 0, 0], [0, 8.58, 0], [0, 0, 8.58]], "electronic_permittivity_tensor": [[4.15, 0, 0], [0, 4.15, 0], [0, 0, 4.15]], "born_charges_e": [{"site": "Zn", "mean": 2.17, "tensor": [[2.17, 0.12, 0.12], [0.12, 2.17, 0.12], [0.12, 0.12, 2.17]]}, {"site": "P", "mean": 3.79, "tensor": [[4.22, 0, 0], [0, 3.58, 0.33], [0, -0.33, 3.58]]}, {"site": "O", "mean": -2.12}, {"site": "N", "mean": -2.44, "tensor": [[-2.54, 1.02, 0.25], [1.02, -2.54, 0.25], [0.05, 0.05, -2.26]]}], "infrared_active_frequencies_cm-1": [158, 194, 297, 381, 445, 570, 582, 878, 934, 1027], "permittivity_that_each_adds": [0.19, 1.2, 0.02, 0.72, 0.21, 0.28, 0.36, 0.59, 0.13, 0.72], "other_optical_frequencies_cm-1": [147, 171, 222, 257, 287, 372, 402, 437, 502, 661, 757, 760, 798, 973, 1027, 1103, 1125], "highest_polar_longitudinal_frequency_cm-1": 1156}, "structure": {"cell": {"a": 8.023}, "sites": [["Zn", "8c", 0.1483, 0.1483, 0.1483], ["P", "12d", 0.25, 0.5, 0], ["O", "2a", 0, 0, 0], ["N", "24g", 0.1374, 0.1374, 0.4015]], "relaxed_in": "r²SCAN", "starting_structure": "a calculated one from the Materials Project"}, "ground_state": {"method": "r²SCAN", "program": "dft", "energy_above_hull_meV_per_atom": 0, "magnetic_order": "none"}, "notes_on_the_results": {"notes": ["Of the 4.43 that the ions add to the mean permittivity, 1.20 comes from the vibration at 194 cm⁻¹ (kinetic energy 54% Zn, 25% N and 21% P), 0.72 from that at 381 cm⁻¹ (94% O) and 0.72 from that at 1027 cm⁻¹ (83% N and 17% P). The lowest vibration that adds 0.1 or more is at 158 cm⁻¹ (94% Zn), and adds 0.19. The polar vibrations' mean frequency, weighted by what each adds and taken over inverse squares, is 300 cm⁻¹.", "The lowest optical vibration's kinetic energy is 89% Zn, and the highest one's 84% N and 16% P."]}, "run_times": {"this_property": ["r²SCAN DFPT Γ-point phonons, permittivity and Born charges with their ground state (23 atoms, 32 k-points, 32-point k-mesh for the field's response in a reduced basis): 2.4 min on 16 vCPUs (AMD EPYC)."]}}